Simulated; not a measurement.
{"formula": "Ag2PbIrBr8", "space_group": "P2/m", "property": "one free layer's structure and bands, and the energy to peel it off the crystal", "method": {"name": "r²SCAN+rVV10", "program": "dft", "known_error": "Layers with moments or a Hubbard U are all but untested against measurement, and in our tests of r²SCAN+rVV10 on others its exfoliation energies lay within the wide scatter of measurements for three crystals and 35% under the one measurement for a fourth, and of gapless layers only graphene has been compared, whose work function it put 0.3 eV too low."}, "notes": ["The layer's values leave out spin–orbit coupling.", "The free layer keeps the order of spins that it has within the crystal, and no other was tried.", "Without a Hubbard U, r²SCAN can turn an insulating oxide or halide with moments into a metal, so the real layer may have a gap.", "The shortest contact between the crystal's layers is Br–Br.", "The layer was relaxed with about 14 Å of vacuum between its images, keeping its symmetry, and wasn't tested for distortions or unstable vibrations. Its cell is converged to about 0.3% by its stress, with any steps made between relaxations in fixed cells.", "The space group and the ground state are the bulk crystal's, as are the sizes of the errors in the later notes, though their warnings about the method hold for the layer too.", "The remaining notes are on the crystal's structure and ground state.", "Without a U, r²SCAN+rVV10 can turn an insulating oxide or halide with moments into a metal.", "r²SCAN+rVV10 can give a metal moments that are too large, or that the real one lacks, and can choose the wrong order."], "caution": "The crystal's structure or ground state is in some doubt; see the notes after the results.", "values": {"exfoliation_energy_meV_per_Å2": 15.2, "exfoliation_energy_meV_per_atom": 72, "layer_band_gap_eV": 0.0, "layer_states_at_fermi_level_per_eV_per_atom": 0.64, "layer_work_function_eV": 6.39, "layer_magnetic_order": "ferromagnetic", "layer_net_moment_μB_per_formula_unit": 0.69, "layer_thickness_between_outermost_nuclei_Å": 3.31, "layer_strain_when_freed_percent": {"least": -1.2, "greatest": -0.1}, "layer_spacing_in_the_crystal_Å": 5.92, "shortest_contact_between_layers_Å": 3.72}, "structure": {"free_layer": {"layer_group_in_its_standard_setting": "p2/m11", "cell": {"a": 6.862, "b": 8.149, "gamma": 90.0}, "columns": ["element", "x", "y", "height_Å", "moment_within_its_sphere_μB"], "atoms": [["Ag", 0.0, 0.259, 0.0, 0.08], ["Ag", 0.0, 0.741, 0.0, 0.08], ["Pb", 0.5, 0.5, 0.0, 0.0], ["Ir", 0.5, 0.0, 0.0, 0.13], ["Br", 0.8661, 0.5, -1.656, 0.06], ["Br", 0.3608, 0.2079, -1.581, 0.01], ["Br", 0.3608, 0.7921, -1.581, 0.01], ["Br", 0.8062, 0.0, -1.288, 0.07], ["Br", 0.1938, 0.0, 1.288, 0.07], ["Br", 0.6392, 0.2079, 1.581, 0.01], ["Br", 0.6392, 0.7921, 1.581, 0.01], ["Br", 0.1339, 0.5, 1.656, 0.06]], "relaxed_in": "r²SCAN+rVV10"}, "bulk_crystal": {"cell": {"a": 6.376, "b": 8.249, "c": 6.866, "beta": 111.69}, "sites": [["Ag", "2i", 0, 0.2444, 0], ["Pb", "1c", 0, 0, 0.5], ["Ir", "1f", 0, 0.5, 0.5], ["Br", "2m", 0.2754, 0, 0.2254], ["Br", "2n", 0.219, 0.5, 0.2703], ["Br", "4o", 0.2618, 0.2924, 0.7287]], "relaxed_in": "r²SCAN+rVV10", "starting_structure": "a calculated one from the Alexandria database"}}, "ground_state": {"method": "r²SCAN+rVV10", "program": "dft", "energy_above_hull_meV_per_atom": 25, "magnetic_order": "ferromagnetic", "kind_of_order_is_decided_in_this_method": false}, "notes_on_the_results": {"notes": ["The remaining notes are on the crystal's structure and ground state.", "The magnetic order is undecided, since the lowest states are too close to rank with confidence.", "The ground state's Fermi level lies about 0.2 eV below a gap of about 1.4 eV, with 1 hole between them for every 12 atoms.", "The moments vanish in a run with spin–orbit coupling, so the magnetic order that is given may exist only without it."]}, "run_times": {"this_property": ["r²SCAN+rVV10 single point, 15 runs (12 atoms, spin-polarised): from 14 s (56 k-points, cell with vacuum) to 3.1 min (616 k-points) on 16 vCPUs, summing to 20 min.", "r²SCAN+rVV10 relaxation in a fixed cell, 4 runs (12 atoms, 56 k-points, spin-polarised, cell with vacuum): from 23 s to 63 s (both of those: 4 steps) on 16 vCPUs, summing to 2.4 min.", "r²SCAN+rVV10 single point with band energies, 3 runs (12 atoms, 56 k-points, spin-polarised, cell with vacuum): from 25 s (bands at 20 k-points) to 40 s (bands at 92 k-points) on 16 vCPUs (AMD EPYC), summing to 93 s.", "Together these used 6.3 vCPU-hours."]}}